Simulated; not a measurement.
{"formula": "Cs4SeS", "space_group": "P4/mmm", "property": "effective masses", "method": {"name": "r²SCAN+rVV10 without spin–orbit coupling or phonons, as the bare bands' conductivity masses, averaged over each edge's carriers at 300 K", "program": "The DFT code and BoltzTraP2 26.3.1", "known_error": "In our tests against HSE06 with spin–orbit coupling, r²SCAN's mean masses were 8% off for the electrons of 12 semiconductors and 13% off for the holes of nine, which were mostly too light."}, "notes": ["A carrier's mass is the harmonic mean over directions.", "The distance to the next band is the least at one k-point, among the states within 0.1 eV of the edge.", "The remaining notes are on the crystal's structure and ground state.", "The gap in r²SCAN+rVV10 is typically 20 to 30% too narrow, by our tests."], "caution": "Some of these results are doubtful; see the notes after them.", "structure": {"cell": {"a": 5.797, "c": 8.231}, "sites": [["Cs", "4i", 0, 0.5, 0.2573], ["Se", "1a", 0, 0, 0], ["S", "1d", 0.5, 0.5, 0.5]], "relaxed_in": "r²SCAN+rVV10", "starting_structure": "a calculated one from the Open Quantum Materials Database"}, "values": {"electron_mass_mₑ": 0.36, "electron_masses_by_direction_mₑ": {"in the ab plane": 0.36, "along c": 0.35}, "electron_density_of_states_mass_mₑ": 0.35, "effective_density_of_conduction_states_at_300_K_per_cm3": 5.2e+18, "conduction_bottom_at": "Γ", "distance_to_the_next_conduction_band_eV": 0.47, "hole_mass_mₑ": 2.7, "hole_masses_by_direction_mₑ": {"in the ab plane": 2.6, "along c": 3.0}, "hole_density_of_states_mass_mₑ": 6.6, "effective_density_of_valence_states_at_300_K_per_cm3": 4.2e+20, "valence_top_at": "M", "distance_to_the_next_valence_band_eV": 0.0}, "ground_state": {"method": "r²SCAN+rVV10", "program": "dft", "energy_above_hull_meV_per_atom": 18, "magnetic_order": "none"}, "notes_on_the_results": {"notes": ["HSE06 puts the valence top at Γ, so the holes' masses may differ from these."]}, "run_times": {"this_property": ["r²SCAN+rVV10 single point with band energies (6 atoms, 36 k-points, bands at 30 k-points): 5 s on 4 vCPUs (AMD EPYC).", "r²SCAN+rVV10 single point with band energies, 4 runs (6 atoms, 36 k-points): from 6 s (bands at 320 k-points) to 25 s (bands at 247 k-points) on 16 vCPUs, summing to 52 s.", "BoltzTraP2, band interpolation and Boltzmann transport (6 atoms, 7 bands, 447 irreducible k-points): 6 s on 4 vCPUs (AMD EPYC).", "Together these used 15 vCPU-minutes."]}}